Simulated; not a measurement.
{"formula": "SnP3O9", "space_group": "P312", "property": "Pockels effect", "method": {"name": "r²SCAN perturbation theory for χ⁽²⁾, the Raman tensors, the Born charges and the vibrations at Γ, in a clamped cell at 0 K and at low optical frequency", "program": "The DFT code, with our own scripts for combining those by Veithen, Gonze and Ghosez's formula", "known_error": "The error of these figures isn't known, since our tests against measurement counted no such run."}, "notes": ["A direction in square brackets is a lattice vector's.", "The values leave out spin–orbit coupling.", "The remaining notes are on the crystal's structure and ground state.", "The gap in r²SCAN is typically 20 to 30% too narrow, by our tests."], "caution": "Some of these results are doubtful; see the notes after them.", "structure": {"cell": {"a": 6.854, "c": 10.44}, "sites": [["Sn", "1a", 0, 0, 0], ["Sn", "1b", 0, 0, 0.5], ["P", "6l", 0.1238, 0.3957, 0.2786], ["O", "6l", 0.0542, 0.3056, 0.1485], ["O", "6l", 0.102, 0.4881, 0.6963], ["O", "6l", 0.2443, 0.0014, 0.39]], "relaxed_in": "r²SCAN", "starting_structure": "a calculated one from the Materials Project"}, "values": {"largest_r_pm_per_V": null, "largest_n3r_pm_per_V": null, "largest_n3r_over_the_permittivity_along_the_field_pm_per_V": null}, "ground_state": {"method": "r²SCAN", "program": "dft", "energy_above_hull_meV_per_atom": 34, "magnetic_order": "none"}, "notes_on_the_results": {"notes": ["This run failed a check, so its figures are only in these notes, as calculated, and aren't given as values. The polar vibrations' springs are so weak, above all that of the one at 6 cm⁻¹, that an error of 0.06 eV/Å² in the force constants could change the result by more than a quarter. That vibration's kinetic energy is 79% O and 19% P.", "The electrons' response keeps r²SCAN's own gap, which is about 3.8 eV on its k-mesh, though a mesh can miss the band edges. The cell is clamped, as above its acoustic resonances, so the part that a piezoelectric strain adds is left out.", "r in pm/V, with its electrons' and its ions' parts in brackets, and x along a and z along c: r₂₂ = −1.47 (−0.14, −1.33), r₄₁ = +0.93 (0.00, +0.93), and symmetry gives the rest.", "The largest coefficient for any polarisation of the light and direction of the field is 1.92 pm/V, for light polarised at θ = 64° from z and φ = 60° from x, and a field along [1 −1 0]. The clamped permittivity along that field is 5.92.", "Of that coefficient, taken as positive, the electrons give +0.11 pm/V and the ions +1.81. The ions' largest part comes from the vibration at 96 cm⁻¹ (+1.02 pm/V, with its kinetic energy 64% on O, 25% on Sn and 11% on P). With the force constants stiffer by an assumed error of 0.06 eV/Å², the largest r would be about 1.64 pm/V. With them as much softer, it could change far more.", "The electrons' refractive index n at low frequency is 1.533 for light polarised across c and 1.592 along it. A field E changes the refractive index n by −n³rE/2.", "The product n³r reaches 7.09 pm/V, for about the same light and field as r.", "The ratio of n³r to the clamped permittivity along the field reaches 1.20 pm/V, for about the same light and field as r.", "The remaining notes are on the crystal's structure and ground state.", "Learned potentials relaxed some other structures of this formula and put them higher, and DFT didn't calculate them, so one may still be lower."]}, "run_times": {"this_property": ["r²SCAN DFPT Raman tensors and χ⁽²⁾ with their ground state (26 atoms, 18 k-points, further k-points of its own for the field's response): 65 s on 16 vCPUs (AMD EPYC).", "r²SCAN DFPT Γ-point phonons, permittivity and Born charges with their ground state (26 atoms, 24 k-points, further k-points of its own for the field's response): 52 s on 16 vCPUs (AMD EPYC).", "Together these used 31 vCPU-minutes."]}}